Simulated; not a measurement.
{"formula": "GaSn2Ge", "space_group": "I-42d", "property": "plasma frequency and Fermi velocity", "method": {"name": "r²SCAN", "program": "The DFT code and BoltzTraP2 26.3.1", "known_error": "In our tests on 28 metals, its plasma frequencies missed the measured ones by 13% in the median and were mostly too high, most of all in the magnets Fe and FeSn, at 1.7 and 2.6 times the measured."}, "notes": ["BoltzTraP2 interpolated the bands from 288 irreducible k-points. The sums over the Fermi surface are at 300 K, without spin–orbit coupling. The plasma frequency is Drude's, unscreened. All electrons are taken to have one mean free path λ, which isn't calculated. Correlations that make electrons heavier are left out.", "The remaining notes are on the crystal's structure and ground state.", "r²SCAN puts grey tin, the reference for Sn, about 0.1 eV per atom too far below white tin, the metal (against the real difference in Mehl et al., arXiv:2010.07168). So a metal's formation energy can be about 0.1 eV too high for each Sn atom, as our fit to measured intermetallics also finds, with a wide scatter. That changes its energy above the hull only where elemental Sn is a competing phase."], "structure": {"cell": {"a": 6.198, "c": 12.077}, "sites": [["Ga", "4a", 0, 0, 0], ["Sn", "8d", 0.2501, 0.25, 0.125], ["Ge", "4b", 0, 0, 0.5]], "relaxed_in": "r²SCAN", "starting_structure": "a calculated one from the Alexandria database"}, "values": {"plasma_frequency_eV": 4.28, "rms_fermi_velocity_1e5_m_per_s": 6.38, "resistivity_times_mean_free_path_1e-16_ohm_m2": 19.2, "lowest_plasma_frequency_eV": 4.17, "highest_plasma_frequency_eV": 4.51, "resistivity_times_mean_free_path_along_best_axis_1e-16_ohm_m2": 18.1, "resistivity_times_mean_free_path_along_worst_axis_1e-16_ohm_m2": 19.7}, "ground_state": {"method": "r²SCAN", "program": "dft", "energy_above_hull_meV_per_atom": 97, "magnetic_order": "none"}, "notes_on_the_results": {"notes": ["The plasma frequency is 4.17 eV in the ab plane and 4.51 along c, with a root mean square of 4.28. On their own k-mesh, these sums have 0.50 states per eV and atom at the Fermi level.", "The resistivity times λ is 19.7 × 10⁻¹⁶ Ω m² in the ab plane and 18.1 along c, with a harmonic mean of 19.2."]}, "run_times": {"this_property": ["r²SCAN single point with band energies, 2 runs (8 atoms, 200 k-points): 13 s (bands at 46 k-points) and 20 s (bands at 100 k-points) on 4 vCPUs (AMD EPYC).", "r²SCAN single point with band energies, 3 runs (8 atoms, 200 k-points): from 17 s (bands at 288 k-points) to 25 s (bands at 320 k-points) on 16 vCPUs (AMD EPYC), summing to 64 s.", "BoltzTraP2, band interpolation and Boltzmann transport, 3 runs (8 atoms): from 7 s (5 bands, 100 irreducible k-points) to 8 s (4 bands, 46 irreducible k-points) on 4 vCPUs (AMD EPYC), summing to 22 s.", "Together these used 21 vCPU-minutes."]}}